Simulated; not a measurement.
{"formula": "Sr2In3", "space_group": "Fdd2", "property": "relaxed structure and formation energy", "method": {"name": "r²SCAN", "program": "dft", "known_error": "On alloys and other crystals with few anions or none in our tests, it missed measured formation enthalpies by 0.05 eV per atom and volumes by 1.5% on average. Its competing phases and elements may have used any of our builds. Put on one zero, their energies agreed within 0.13 meV per atom in nine of ten, but about one magnetic run in fifty ended in another state."}, "notes": ["A learned potential took the relaxation's first steps, and DFT finished it. No distortion of lower symmetry was looked for, except any that an order of spins or orbitals brings, so the crystal may be unstable against one.", "The hull is built from a list of measured and predicted phases of these elements, in the same method. Most of those were relaxed by a learned potential and then loosely by DFT, which in a few left the potential's cell as it was.", "The states at the Fermi level are averaged over about 0.1 eV.", "A label such as In1 counts that element's sites, in the structure's order.", "The formation energy is relative to fcc Sr (ferromagnetic in r²SCAN, unlike the real metal; the moments lower that metal by about 8 meV per Sr atom) and tetragonal In.", "Our list of phases has no other structure of this formula, so none was compared."], "structure": {"cell": {"a": 11.327, "b": 16.853, "c": 6.705}, "sites": [["Sr", "16b", 0.0783, 0.1973, 0], ["In", "8a", 0, 0, 0.1928], ["In", "16b", 0.0724, 0.1216, 0.5122]], "relaxed_in": "r²SCAN", "before_relaxation": {"source": "a calculated one from the Alexandria database", "space_group": "Fdd2", "cell": {"a": 11.289, "b": 17.077, "c": 6.721}, "sites": [["Sr", "16b", 0.0751, 0.1975, 0], ["In", "8a", 0, 0, 0.183], ["In", "16b", 0.07, 0.1204, 0.5128]]}}, "values": {"formation_energy_eV_per_atom": -0.552, "energy_above_hull_meV_per_atom": 46, "cohesive_energy_eV_per_atom": 2.71, "band_gap_eV": 0.0, "states_at_fermi_level_per_eV_per_atom": 0.44, "unenhanced_sommerfeld_coefficient_mJ_per_K2_per_mol_of_atoms": 1.03, "density_g_per_cm3": 5.39, "volume_Å3_per_atom": 32.0, "magnetic_order": "none", "dimensions_of_bonding": 3, "is_polar": true, "nearest_neighbours_Å": {"In–In": 2.99, "Sr–In": 3.4}, "neighbours": {"Sr": "9 In at 3.40 to 3.84 Å and 5 Sr (2 at 4.10, 2 at 4.19 and 1 at 4.28 Å)", "In1": "4 In (2 at 2.99 and 2 at 3.08 Å) and 6 Sr (2 at 3.66, 2 at 3.68 and 2 at 3.84 Å)", "In2": "4 In (1 at 2.99, 1 at 3.08 and 2 at 3.29 Å) and 6 Sr at 3.40 to 3.66 Å"}, "lowest_mixture_of_other_formulas": [{"formula": "SrIn2", "space_group": "P6_3/mmc", "share_of_atoms": 0.6, "formation_energy_eV_per_atom": -0.621, "structure_is_from": "the Materials Project"}, {"formula": "SrIn", "space_group": "Fdd2", "share_of_atoms": 0.4, "formation_energy_eV_per_atom": -0.564, "structure_is_from": "the Materials Project"}], "energy_above_that_mixture_meV_per_atom": 46}, "notes_on_the_results": {"notes": ["The relaxed crystal is itself among the listed phases, one from Alexandria.", "No lower state came from starting with parallel or opposed spins."]}, "run_times": {"relaxation_and_ground_state": ["The learned potential PET-MAD, first guess at the structure, which DFT may not use (10 atoms): 11 s on 4 vCPUs (AMD EPYC).", "r²SCAN single point, 6 runs (10 atoms): from 14 s (144 k-points, light settings) to 54 s (300 k-points) on 4 vCPUs (AMD EPYC), summing to 2.9 min.", "r²SCAN single point, 5 runs (spin-polarised, light settings): from 13 s (10 atoms, 135 k-points) to 24 s (20 atoms, 72 k-points) on 16 vCPUs (AMD EPYC), summing to 88 s.", "r²SCAN relaxation (10 atoms, 135 k-points, 5 steps): 12 s on 16 vCPUs (AMD EPYC).", "r²SCAN single point with band energies (10 atoms, 144 k-points, bands at 137 k-points): 22 s on 16 vCPUs (AMD EPYC).", "Together these used 45 vCPU-minutes."]}}